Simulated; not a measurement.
{"formula": "La2MgZn6", "space_group": "P-3m1", "property": "electric field gradients and quadrupole couplings", "method": {"name": "r²SCAN", "program": "dft", "known_error": "In our tests on 74 crystals, 83 quadrupole couplings of various elements lay typically 10% from the measured ones, and within 25% four times in five, though small ones can be far off."}, "notes": ["The gradients are for atoms at rest. Vzz is the tensor's principal value of largest size. A coupling is the size of eQVzz/h, for the isotope's tabulated quadrupole moment Q (Stone, IAEA, INDC(NDS)-0833, 2021)."], "caution": "Some of these results are doubtful; see the notes after them.", "structure": {"cell": {"a": 5.983, "c": 5.967}, "sites": [["La", "2d", "1/3", "2/3", 0.1576], ["Mg", "1a", 0, 0, 0], ["Zn", "6i", 0.1814, 0.8186, 0.6492]], "relaxed_in": "r²SCAN", "starting_structure": "a calculated one from the Alexandria database"}, "values": {"sites": {"La": {"Vzz_1e21_V_per_m2": -2.85, "asymmetry": 0.0, "Vzz_axis": "along c", "isotope": "139La", "quadrupole_coupling_size_MHz": 14.2, "highest_NQR_line_MHz": 3.05}, "Mg": {"Vzz_1e21_V_per_m2": 0.65, "asymmetry": 0.0, "isotope": "25Mg", "quadrupole_coupling_size_MHz": 3.13, "highest_NQR_line_MHz": 0.939}, "Zn": {"Vzz_1e21_V_per_m2": 2.59, "asymmetry": 0.84, "isotope": "67Zn", "quadrupole_coupling_size_MHz": 7.65, "highest_NQR_line_MHz": 2.08}}}, "ground_state": {"method": "r²SCAN", "program": "dft", "energy_above_hull_meV_per_atom": 74, "magnetic_order": "none"}, "notes_on_the_results": {"notes": ["At Mg and Zn, a coarser mesh of k-points may change the gradient by up to a quarter, or by 0.04 × 10²¹ V/m² where it is small.", "Where the asymmetry is near 1, Vzz's sign and axis say little."]}, "run_times": {"this_property": ["r²SCAN single point with electric field gradients, 2 runs (9 atoms): 11 s (1,188 k-points) and 21 s (2,688 k-points) on 16 vCPUs (AMD EPYC)."]}}